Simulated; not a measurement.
{"formula": "In7AlP8", "space_group": "F-43m", "property": "point defect", "of": {"defect": "Er on In's site", "site": ["In", "24g", 0.0006, 0.25, 0.25]}, "method": {"name": "r²SCAN+rVV10 supercell at one k-point, searched from several starting structures in PBEsol, corrected for its size, and set against HSE06's band edges, with the 4f electrons of Er held in the core, as many as Er³⁺ has", "program": "VASP 6.6.1, with our DFT code for the band edges and the permittivity, and pydefect 0.10.1 for the correction", "known_error": "This sort of defect wasn't checked systematically, but donors' levels deeper than 0.1 eV were 0.4 eV from measured ones on average, and anion vacancies' 0.6 eV; any level at which the 4f shell of Er gains or loses an electron is missing, and so is any charge that needs one; formation energies were 0.5 eV off for Schottky and Frenkel pairs, nearly all in halides, and a like calculation of neutral oxygen vacancies was 0.8 eV off."}, "notes": ["The 4f electrons of Er are held in the core, so any band edge, level or trapping that they would bring is left out.", "An electron that might trap itself beside it wasn't sought. Only the nearest neighbours are listed, so longer bonds may be left out.", "The remaining notes are on the crystal's structure and ground state.", "The gap in r²SCAN+rVV10 is typically 20 to 30% too narrow, by our tests."], "caution": "Some of these results are doubtful; see the notes after them.", "values": {"host_band_gap_eV": 1.7, "stable_charges": [0], "transition_levels": [], "formation_energy_with_fermi_level_at_valence_band_top_eV": {"0": 1.68}, "formation_energy_with_fermi_level_in_mid_gap_eV": 1.68, "growth_for_these_energies": {"favours_the_defect": "most", "chemical_potentials_from_elements_at_0_K_eV": {"Er": -3.77, "In": -0.7}, "in_equilibrium_with": ["the phases into which the crystal would decompose, in its place", "solid InAlP₂ from Alexandria", "solid ErP from the Materials Project"]}}, "structure": {"cell": {"a": 11.663}, "sites": [["In", "4a", 0, 0, 0], ["In", "24g", 0.0006, 0.25, 0.25], ["Al", "4b", 0.5, 0.5, 0.5], ["P", "16e", 0.3806, 0.3806, 0.3806], ["P", "16e", 0.875, 0.875, 0.875]], "relaxed_in": "r²SCAN+rVV10", "starting_structure": "an ordered model of a disordered alloy, made by putting other elements into a structure from the Materials Project or the Crystallography Open Database and relaxing it with the learned potential PET-OMat"}, "ground_state": {"method": "r²SCAN+rVV10", "program": "our DFT code", "energy_above_hull_meV_per_atom": 9, "magnetic_order": "none"}, "notes_on_the_results": {"notes": ["Charges from +2 to −2 were calculated, in a supercell of 64 atoms whose images lie 11.7 Å apart. There, at one mean-value k-point, away from Γ, VASP relaxed 16 defect structures with PBEsol, and then, with r²SCAN+rVV10, the best at each charge that the defect held. A relaxation stops, often at its first step in the second functional, once it is predicted to gain under 4 meV more in the first or 8 meV in the second, and that gain is counted. One that runs out of steps may have up to 50 meV left. The size correction (after Kumagai and Oba) uses a static permittivity of 12.0. Of two sites it is on the one that is lowest at a charge of 0, by 0.09 eV in PBEsol. Its other charges were started only there, and on another site its levels may differ.", "Aligned by the mean electrostatic potential, HSE06's valence-band top lies 0.24 eV below r²SCAN+rVV10's, and its conduction-band bottom 0.11 eV above r²SCAN+rVV10's, whose gap is 1.35 eV with the supercell's settings. Unless it is said below, a deep level stays put while those edges move, so its depth changes by that edge's shift.", "The defect is neutral at every Fermi level, with no level in the gap.", "At a charge of 0, it has 4 P at 2.64 to 2.68 Å, where In had 4 P at 2.53 to 2.56 Å.", "These energies put the crystal 9 meV per atom above its competing phases of other formulas, which is within the functional's error, so it is taken as level with them, which narrows the chemical potentials' range or fixes them.", "With the Fermi level at the valence-band top, the formation energy is 2.97 eV at a charge of +2. By these runs that charge is never stable, and in a larger cell the defect may not keep it."]}, "run_times": {"this_property": ["Our DFT code, r²SCAN single point, 2 runs (16 atoms): 6 s (3×3×3 k-mesh) and 10 s (5×5×5 k-mesh) on 4 vCPUs (AMD EPYC).", "Our DFT code, r²SCAN single point with band energies, 3 runs (16 atoms): from 11 s (3×3×3 k-mesh, bands at 2 k-points) to 17 s (4×4×4 k-mesh, bands at 4 k-points) on 4 vCPUs (AMD EPYC), summing to 42 s.", "Our DFT code, HSE06 single point (16 atoms, 4×4×4 k-mesh): 47 s on 16 vCPUs (AMD EPYC).", "Our DFT code, r²SCAN DFPT Γ-point phonons, permittivity and Born charges with their ground state (16 atoms, 4×4×4 k-mesh, 4×4×4 k-mesh for the density and further k-points of its own for the field's response): 74 s on 16 vCPUs (AMD EPYC).", "pydefect, finite-size charge corrections, 14 runs: 2 to 3 s each on 4 vCPUs, summing to 30 s.", "Its runs, timed or not, include those on the perfect crystal, and any on an element, but not those behind its hull of competing phases."]}}